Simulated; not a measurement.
{"formula": "Y3In3ZrSe8", "space_group": "R-3m", "property": "electric field gradients and quadrupole couplings", "method": {"name": "r²SCAN+rVV10", "program": "dft", "known_error": "In our tests on 74 crystals, 83 quadrupole couplings of various elements lay typically 10% from the measured ones, and within 25% four times in five, though small ones can be far off."}, "notes": ["The gradients are for atoms at rest. Vzz is the tensor's principal value of largest size. A coupling is the size of eQVzz/h, for the isotope's tabulated quadrupole moment Q (Stone, IAEA, INDC(NDS)-0833, 2021). A site's number counts its element's sites in the structure's order.", "Spin–orbit coupling is left out, which can move the gradients at and beside In. In our tests it moved some heavy elements' by next to nothing, and Bi's in Bi₂Se₃ by over half."], "caution": "Some of these results are doubtful; see the notes after them.", "values": {"sites": {"Y": {"Vzz_1e21_V_per_m2": 1.28, "asymmetry": 0.83}, "In": {"Vzz_1e21_V_per_m2": -2.66, "asymmetry": 0.04, "Vzz_axis": "at 42° to its shortest bond (to Se)", "isotope": "115In", "quadrupole_coupling_size_MHz": 49.7, "highest_NQR_line_MHz": 8.29}, "Zr": {"Vzz_1e21_V_per_m2": -1.05, "asymmetry": 0.0, "isotope": "91Zr", "quadrupole_coupling_size_MHz": 4.45, "highest_NQR_line_MHz": 1.33}, "Se1": {"Vzz_1e21_V_per_m2": 4.19, "asymmetry": 0.0}, "Se2": {"Vzz_1e21_V_per_m2": 3.52, "asymmetry": 0.17}}}, "structure": {"cell": {"a": 8.073, "c": 22.926}, "sites": [["Y", "9d", 0.5, 0, 0.5], ["In", "9e", 0.5, 0, 0], ["Zr", "3b", 0, 0, 0.5], ["Se", "6c", 0, 0, 0.2372], ["Se", "18h", 0.1591, 0.8409, 0.5689]], "relaxed_in": "r²SCAN+rVV10", "starting_structure": "a calculated one from the Alexandria database"}, "ground_state": {"method": "r²SCAN+rVV10", "program": "dft", "energy_above_hull_meV_per_atom": 34, "magnetic_order": "none"}, "notes_on_the_results": {"notes": ["Among the atoms of In, Vzz lies along 3 different directions.", "By Löwdin's projections, In's p orbital along the axis of Vzz holds 0.37 electrons, and the two across it 0.31 each on average. These counts move charge from anions to cations, so they compare only between sites with like neighbours, and to about 0.03 electron. In our tests an imbalance of under 0.2 electron followed the gradient poorly.", "Where the asymmetry is near 1, Vzz's sign and axis say little.", "The remaining notes are on the crystal's structure and ground state.", "In r²SCAN+rVV10, a gap as narrow as this crystal's is often half the real one, or less."]}, "run_times": {"this_property": ["r²SCAN+rVV10 single point with electric field gradients (15 atoms, 108 k-points): 35 s on 4 vCPUs (AMD EPYC).", "r²SCAN+rVV10 single point (15 atoms, 108 k-points): 43 s on 4 vCPUs (AMD EPYC).", "Together these used 5.2 vCPU-minutes."]}}